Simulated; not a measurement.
{"formula": "CaIn2O4", "space_group": "Fd-3m", "property": "point defect", "of": {"defect": "In vacancy"}, "method": {"name": "r²SCAN supercell at one k-point, searched from several starting structures in PBEsol, corrected for its size, and set against HSE06's band edges", "program": "VASP 6.6.1, with our DFT code for the band edges and the permittivity, and pydefect 0.10.1 for the correction", "known_error": "This sort of defect wasn't checked systematically, but donors' levels deeper than 0.1 eV were 0.4 eV from measured ones on average, and anion vacancies' 0.6 eV, and localised holes were up to 0.8 eV too deep; formation energies were 0.5 eV off for Schottky and Frenkel pairs, nearly all in halides, and a like calculation of neutral oxygen vacancies was 0.8 eV off."}, "notes": ["At a charge of −1 or above, the vacancy's holes can bond the anions around it in many ways. So further starting structures brought those anions together, or moved one towards the empty site. The most promising new structures, if any, were also relaxed in r²SCAN, and count where it finds them clearly lower. A still lower one isn't ruled out.", "O₂ is taken as no richer than at 1000 K and 1 bar, and all else is at 0 K.", "The remaining notes are on the crystal's structure and ground state.", "The gap in r²SCAN is typically 20 to 30% too narrow, by our tests."], "caution": "Some of these results are doubtful; see the notes after them.", "values": {"host_band_gap_eV": 3.56, "stable_charges": null, "transition_levels": [{"charges": "-1/-2", "above_valence_band_eV": null, "below_conduction_band_eV": null}, {"charges": "-2/-3", "above_valence_band_eV": 2.33, "below_conduction_band_eV": 1.23, "kind": "hole localised at the defect"}], "formation_energy_with_fermi_level_at_valence_band_top_eV": {"+2": 4.71, "+1": 5.06, "0": 6.22, "-1": null, "-2": 9.13, "-3": 11.46}, "formation_energy_with_fermi_level_in_mid_gap_eV": 5.57, "growth_for_these_energies": {"favours_the_defect": "most", "chemical_potentials_from_elements_at_0_K_eV": {"In": -3.0}, "in_equilibrium_with": ["O₂ gas at 1000 K and 1 bar", "solid CaO from the Materials Project"]}, "opposite_growth": {"chemical_potentials_from_elements_at_0_K_eV": {"In": 0.0}, "in_equilibrium_with": ["elemental In"], "adds_to_formation_energy_eV": 3.0}, "unpaired_electrons": {"-2": 1, "-3": 0}, "capture_of_a_carrier": {"charge_before": -2, "captures": "electron", "zero_phonon_line_eV": 1.23, "relaxation_energy_eV": 1.1, "mean_phonon_energy_meV": 46, "huang_rhys_factor": 23.9, "classical_barrier_to_nonradiative_capture_eV": 0.0, "emission_peak_if_radiative_eV": null, "emission_width_at_300_K_eV": null}}, "structure": {"origin_choice": 2, "cell": {"a": 9.28}, "sites": [["Ca", "8a", 0.125, 0.125, 0.125], ["In", "16d", 0.5, 0.5, 0.5], ["O", "32e", 0.264, 0.264, 0.264]], "relaxed_in": "r²SCAN", "starting_structure": "a calculated one from the Materials Project"}, "ground_state": {"method": "r²SCAN", "program": "our DFT code", "energy_above_hull_meV_per_atom": 16, "magnetic_order": "none"}, "notes_on_the_results": {"notes": ["Charges from +3 to −3 were calculated, in a supercell of 84 atoms whose images lie 11.4 Å apart. There, at one mean-value k-point, away from Γ, VASP relaxed 46 defect structures with PBEsol, and then, with r²SCAN, the best at each charge that the defect held. A relaxation stops, often at its first step in the second functional, once it is predicted to gain under 4 meV more in the first or 8 meV in the second, and that gain is counted. One that runs out of steps may have up to 50 meV left. The size correction (after Kumagai and Oba) uses a static permittivity of 9.3.", "Aligned by the mean electrostatic potential, HSE06's valence-band top lies 0.69 eV below r²SCAN's, and its conduction-band bottom 0.23 eV above r²SCAN's, whose gap is 2.64 eV with the supercell's settings. Unless it is said below, a deep level stays put while those edges move, so its depth changes by that edge's shift.", "The level (−1/−2) isn't given: a further hole may well be held like the one before it, but this method can't show how deeply. At the level (−2/−3) the hole is localised on a single O (one with 1 Ca and 2 In neighbours). Its energy is taken from the orbital that it empties, in the distorted cell with that orbital filled, since r²SCAN would spread it out, and moves with the valence-band top from r²SCAN to HSE06.", "At a charge of −3, its 6 nearest O (at first 2.20 Å away) move about 0.4 Å outwards. At a charge of 0, with one unpaired electron and 92% of the atoms' spin on two O, one O atom nearby moves 1.0 Å, and then has 1 O at 1.37 Å, while one other O atom moves 1.0 Å. At a charge of +1, one O atom nearby moves 2.1 Å, into the empty site, and then has 2 O at 1.48 Å. At a charge of +2, with one unpaired electron and 75% of the atoms' spin on two O, one O atom nearby moves 2.3 Å, into the empty site, and then has 2 O at 1.43 to 1.46 Å. At a charge of −2 the defect has the localised hole. 85% of its orbital is on one O. The O's 2 bonds to In, of 2.11 Å, lengthen by 0.12 Å, and its bond to Ca, of 2.14 Å, lengthens by 0.14 Å.", "At a charge of −2 the defect can capture an electron from the conduction-band bottom, which frees 1.23 eV. The atoms then move, by 2.6 amu^½ Å in mass-weighted distance, and give 1.10 eV to phonons, so the emission peaks at 0.13 eV. Of that relaxation, 0.36 eV is the correction for the cell's size, mostly for the ions' polarisation beyond it. The motion and its forces are only those within the cell. By the forces that set off that motion, the phonons' mean energy is 46 meV, and so the Huang–Rhys factor is 24. That makes the band 0.53 eV wide at half its height in the cold, and 0.63 eV at 300 K. The two states' parabolas cross 0.00 eV up, which is the classical barrier to capture without light. Any error in HSE06's gap passes into these energies. Stiff modes rule the phonons' mean energy, so the Huang–Rhys factor is a lower bound. By these energies so much of what the capture frees goes to phonons that it would hardly give light, so its peak and width are only for information. In our tests in GaN, this method's emission peaks were 0.15 to 0.9 eV too low.", "These further numbers aren't settled. A state at a charge of −1 isn't counted, since this method can't put a further, loosely held hole on the same footing as the trapped first one. If it is counted, then by r²SCAN's own states, at +3, +2, +1, 0, −1, −2 and −3, without the trapped one, the metastable (−1/−2) lies 1.58 eV above the valence-band top, and (0/−2) lies 1.65 eV above the valence-band top.", "With the Fermi level at the valence-band top, Ca on In's site and a distant vacancy of Ca together cost 1.4 eV less, so there this vacancy may turn into such a pair. By this method a hole also traps itself in the perfect crystal, by 0.28 eV, so no more than the rest of its depth binds it to the defect. Whether a charge more positive than −1 is stable isn't known, since that turns on an energy that this method can't give.", "These numbers aren't settled, and are only for information. The charges that came out stable are +2, +1, 0, −2 and −3. With the Fermi level at the valence-band top, the formation energy came out at 8.88 eV or less at a charge of −1. A bound isn't a run's energy, but that of the next charge with a weakly bound carrier added. Counted from the valence-band top, the runs put the level (+2/+1) at 0.35 eV, the level (+1/0) at 1.16 eV and the level (0/−2) at 1.46 eV.", "The size correction reaches 2.5 eV, so the energy at a charge of −3 is less sure. Only the nearest neighbours are listed, so longer bonds may be left out. HSE06 often makes so wide a gap too narrow, by a few tenths of an eV or, in the widest, by over 2 eV, so levels may lie further from one edge or both than is given, and one just inside the true gap may be missed. The edges' error also passes into the formation energies of charged states, and of those with a shallow or localised carrier.", "The remaining notes are on the crystal's structure and ground state.", "The crystal lies 16 meV per atom above another structure of this formula, one built by analogy with a form of SrIn₂O₄, in space group Pnma."]}, "run_times": {"this_property": ["Our DFT code, r²SCAN single point (14 atoms, 4×4×4 k-mesh): 6 s on 4 vCPUs (Intel Xeon).", "Our DFT code, HSE06 single point with band energies (14 atoms, 4×4×4 k-mesh, bands at 1 k-point): 21 s on 16 vCPUs (Intel Xeon).", "Our DFT code, r²SCAN single point with band energies (14 atoms, 5×5×5 k-mesh, bands at 4 k-points): 4 s on 4 vCPUs (Intel Xeon 6975P-C).", "Our DFT code, r²SCAN DFPT Γ-point phonons, permittivity and Born charges with their ground state (14 atoms, 4×4×4 k-mesh, further k-points of its own for the field's response): 55 s on 4 vCPUs (Intel Xeon 6975P-C).", "pydefect, finite-size charge corrections, 56 runs: 2 to 3 s each on 4 vCPUs, summing to 2.1 min.", "Its runs, timed or not, include those on the perfect crystal, and any on an element, but not those behind its hull of competing phases."]}}